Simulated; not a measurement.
{"formula": "Sc3Co7Ga2", "space_group": "R-3m", "property": "relaxed structure and formation energy", "method": {"name": "r²SCAN", "program": "dft", "known_error": "On magnetic metals in our tests, it missed measured formation enthalpies by 0.08 eV per atom and volumes by 2% on average. Its competing phases and elements may have used any of our builds. Put on one zero, their energies agreed within 0.13 meV per atom in nine of ten, but about one magnetic run in fifty ended in another state."}, "notes": ["A learned potential took the relaxation's first steps, and DFT finished it. No distortion of lower symmetry was looked for, except any that an order of spins or orbitals brings, so the crystal may be unstable against one.", "The hull is built from a list of measured and predicted phases of these elements, in the same method. Most of those were relaxed by a learned potential and then loosely by DFT, which in a few left the potential's cell as it was.", "In our tests the cohesive energies of 22 transition metals missed by 0.4 eV per atom on average, and a compound carries its elements' errors in proportion.", "The states at the Fermi level are averaged over about 0.1 eV.", "A label such as Sc1 counts that element's sites, in the structure's order.", "The formation energy is relative to hcp Sc (ferromagnetic in r²SCAN, unlike the real metal; the moments lower that metal by about 40 meV per Sc atom), ferromagnetic fcc Co (lower in r²SCAN than its usual form) and α-Ga.", "Our list of phases has no other structure of this formula, so none was compared.", "r²SCAN puts the magnetic metals Cr, Fe and Co too low in energy beside many of their compounds, so one that has been made can seem unstable, most of all where that element is among its competing phases. In our tests, the formation energies of CoSb, Co₂P, Zr₂Co, HfCo₂, FeGe, FeSi and Cr₃Si lay about 0.1 to 0.2 eV per atom above measured ones, but those of Pt's alloys with Cr or Fe (CrPt₃, FePt, FePt₃ and Fe₃Pt) lay about as far below.", "r²SCAN can give a metal moments that are too large, or that the real one lacks, and can choose the wrong order."], "structure": {"cell": {"a": 4.98, "c": 23.127}, "sites": [["Sc", "3a", 0, 0, 0], ["Sc", "6c", 0, 0, 0.1406], ["Co", "3b", 0, 0, 0.5], ["Co", "18h", 0.1655, 0.8345, 0.2481], ["Ga", "6c", 0, 0, 0.333]], "relaxed_in": "r²SCAN", "before_relaxation": {"source": "a calculated one from the Alexandria database", "space_group": "R-3m", "cell": {"a": 4.98, "c": 23.073}, "sites": [["Sc", "3a", 0, 0, 0], ["Sc", "6c", 0, 0, 0.1404], ["Co", "3b", 0, 0, 0.5], ["Co", "18h", 0.1645, 0.8355, 0.2479], ["Ga", "6c", 0, 0, 0.3342]]}}, "values": {"formation_energy_eV_per_atom": -0.297, "energy_above_hull_meV_per_atom": 40, "cohesive_energy_eV_per_atom": 4.53, "band_gap_eV": 0.0, "states_at_fermi_level_per_eV_per_atom": 0.71, "unenhanced_sommerfeld_coefficient_mJ_per_K2_per_mol_of_atoms": 1.67, "density_g_per_cm3": 6.89, "volume_Å3_per_atom": 13.8, "magnetic_order": "antiferromagnetic", "kind_of_order_is_decided_in_this_method": true, "net_moment_μB_per_formula_unit": 0.0, "dimensions_of_bonding": 3, "is_polar": false, "nearest_neighbours_Å": {"Co–Co": 2.38, "Co–Ga": 2.43, "Sc–Co": 2.8, "Sc–Ga": 2.88}, "neighbours": {"Sc1": "6 Ga at 2.88 Å, 12 Co at 3.18 Å and 2 Sc at 3.25 Å", "Sc2": "12 Co (6 at 2.80, 3 at 2.87 and 3 at 2.94 Å) and 4 Sc (3 at 3.12 and 1 at 3.25 Å)", "Co1": "6 Co at 2.38 Å and 6 Sc at 2.94 Å [icosahedron]", "Co2": "5 Co (1 at 2.38, 2 at 2.47 and 2 at 2.51 Å), 2 Ga at 2.43 and 2.45 Å and 5 Sc (2 at 2.80, 1 at 2.87 and 2 at 3.18 Å) [icosahedron]", "Ga": "6 Co (3 at 2.43 and 3 at 2.45 Å), 3 Sc at 2.88 Å and 3 Ga at 2.88 Å"}, "lowest_mixture_of_other_formulas": [{"formula": "Sc2Co3Ga", "space_group": "P6_3/mmc", "share_of_atoms": 0.643, "formation_energy_eV_per_atom": -0.416, "structure_is_from": "OQMD"}, {"formula": "Co", "share_of_atoms": 0.25}, {"formula": "Sc3CoGa5", "space_group": "P-62m", "share_of_atoms": 0.107, "formation_energy_eV_per_atom": -0.651, "structure_is_by_analogy": true}], "energy_above_that_mixture_meV_per_atom": 40}, "notes_on_the_results": {"notes": ["The relaxed crystal is itself among the listed phases, one from Alexandria."]}, "run_times": {"relaxation_and_ground_state": ["The learned potential PET-OMat, first guess at the structure, which DFT may not use (12 atoms): 9 s on 4 vCPUs (AMD EPYC).", "r²SCAN single point, 2 runs (12 atoms, spin-polarised): 26 s (64 k-points) and 47 s (256 k-points, light settings) on 4 vCPUs (AMD EPYC).", "r²SCAN relaxation, 5 runs (spin-polarised): from 34 s (12 atoms, 500 k-points, 7 steps) to 48 s (24 atoms, 128 k-points, 7 steps) on 16 vCPUs (AMD EPYC), summing to 3.4 min.", "r²SCAN single point, 4 runs (12 atoms, 256 k-points, light settings): from 12 s to 26 s (spin-polarised) on 4 vCPUs (AMD EPYC), summing to 80 s.", "r²SCAN single point, 19 runs (spin-polarised): from 9 s (12 atoms, 500 k-points) to 99 s (12 atoms, 256 k-points, light settings) on 16 vCPUs (AMD EPYC), summing to 11 min.", "r²SCAN single point with band energies (24 atoms, 392 k-points, bands at 88 k-points, spin-polarised): 55 s on 16 vCPUs (AMD EPYC).", "Together these used 4.3 vCPU-hours."]}}